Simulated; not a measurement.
{"formula": "LiCaCd2F8", "space_group": "Pmmm", "property": "magnetic ground state among collinear orders", "method": {"name": "r²SCAN", "program": "dft", "known_error": "On oxides and halides that come out as metals without a U in our tests, it told rightly whether a magnet has a net moment or is an antiferromagnet in 25 of 44, and gave moments to 32 of 38 that have no magnetic order. Its competing phases and elements may have used any of our builds. Put on one zero, their energies agreed within 0.13 meV per atom in nine of ten, but about one magnetic run in fifty ended in another state."}, "notes": ["The moments are spins alone, and a site's is that within a sphere whose radius is about 0.4 of its atom's shortest bond.", "A label such as F1 counts that element's sites, in the structure's order.", "r²SCAN can give a metal moments that are too large, or that the real one lacks, and can choose the wrong order."], "caution": "Some of these results are doubtful; see the notes after them.", "values": {"magnetic_order": "ferromagnetic", "kind_of_order_is_decided_in_this_method": false, "net_moment_μB_per_formula_unit": 1.0, "magnetisation_T": 0.078, "site_moments_μB": {"Cd": 0.04, "F1": 0.23, "F2": 0.03, "F3": 0.11}, "spin_polarisation_at_fermi_level_percent": -99, "whole_band_gap_of_the_insulating_spin_eV": 5.4, "list_of_orders": [{"order": "parallel spins", "energy_meV_per_magnetic_atom": 0}, {"order": "spins opposed in none of the F1–F1 pairs at 3.80 Å and all at 7.55 Å", "energy_meV_per_magnetic_atom": 4.3}, {"order": "spins opposed in all of the F1–F1 pairs at 3.80 Å and none at 7.55 Å", "energy_meV_per_magnetic_atom": 13.3}, {"order": "spins opposed in all of the F1–F1 pairs at 3.80 Å and all at 7.55 Å", "energy_meV_per_magnetic_atom": 13.3}]}, "structure": {"cell": {"a": 3.798, "b": 5.232, "c": 7.554}, "sites": [["Li", "1a", 0, 0, 0], ["Ca", "1c", 0, 0, 0.5], ["Cd", "2t", 0.5, 0.5, 0.2416], ["F", "2o", 0.5, 0.237, 0], ["F", "2p", 0.5, 0.2541, 0.5], ["F", "4u", 0, 0.2503, 0.2449]], "relaxed_in": "r²SCAN", "starting_structure": "a calculated one from the Alexandria database"}, "ground_state": {"method": "r²SCAN", "program": "dft", "energy_above_hull_meV_per_atom": 93}, "notes_on_the_results": {"notes": ["By their coarse meshes of k-points, the list's energies can be several meV off.", "The polarisation is averaged over about 0.1 eV, and is negative since it favours the minority spin.", "The magnetic order is undecided, since the lowest states are too close to rank with confidence. One of them has opposed spins and no net moment, and the values are for another.", "This is the lowest state found from 17 collinear starts. The list's distances and energies, per magnetic atom, are from rougher runs with fewer k-points, on the structure relaxed from parallel spins. With the two compared states relaxed and with the full k-points, the best other state lies 3.0 meV per magnetic atom higher. The list leaves out the state without moments, which lies at +39. The atoms that count as magnetic here are 1/4 of the F.", "The ground state's Fermi level lies about 0.3 eV below a gap of about 5.0 eV, with 1 hole between them for every 12 atoms. It is a half-metal, with its gap in the majority spin. The crystal's carriers and moments are those of holes in its anions' p bands. A functional without exact exchange spreads such holes too far, and so can a hybrid on the same symmetric structure. A real crystal would probably trap them, on single anions or in bonds between two, and not be a magnetic metal."]}}